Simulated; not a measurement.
{"series": "Reduction of Mo(VI) with 2 × L, at a net charge of 0, to Mo(V), with a proton for each electron", "what_changes": "the ligand L", "about": "These values are gathered from the members' own records, and the series may have further members that aren't given here. A pair of members is compared in the methods that have both. The methods disagree on it if two put it in opposite orders, each by more than any stated margin, and it's otherwise too close to tell if one is within that margin. Signs are counted likewise. A percentage is null where the mean size is within the margin. Agreement between methods doesn't show that they're right.", "quantities": [{"quantity": "standard potential against the hydrogen electrode, in V, with 12 outer waters", "methods_and_checks": ["Single points in def2-TZVPD and SMD water, with any CCSD(T) in a local approximation (DLPNO) and near its basis limit, on B3LYP-D4's structures and vibrations of the lowest forms that a learned potential proposed, at 25 °C. Any CCSD(T) has ωB97M-V's outer waters. All methods share their arrangements, which scatter by about 6 kJ/mol a solute, so small differences between members may be chance. Against 76 potentials that were measured, or follow from measured constants, ωB97M-V's values with 12 outer waters were 0.20 V off on average (34% of their mean size), with a mean error of +0.12. The other methods' average misses were: PBE0-D3(BJ) 0.19, r²SCAN-D4 0.31, CCSD(T) 0.08 (on 12). Between like-charged cases that differ only in the ion or the ligand, the 104 changes were off by 35% of their measured mean size, and 96% of the 83 of 0.2 V or more had the right sign. Within one oxidation state, the 46 changes were off by 14% of their measured mean size, and 100% of the 35 of 0.2 V or more had the right sign. The check of ωB97M-V, whose marks were 0.3 V, 50% and 85%, was passed."], "members": [{"member": "chloride", "note": "[MoO₂Cl₂(H₂O)₂] + H⁺ + e⁻ ⇌ [MoOCl₂(OH)(H₂O)₂].", "ωB97M-V": 0.7, "PBE0-D3(BJ)": 0.63, "r²SCAN-D4": 0.32}, {"member": "fluoride", "note": "[MoO₂F₂(H₂O)₂] + H⁺ + e⁻ ⇌ [MoOF₂(OH)(H₂O)₂]. Its record lists a doubt.", "ωB97M-V": 0.45, "PBE0-D3(BJ)": 0.38, "r²SCAN-D4": -0.04}], "agreement": {"margin": 0.05, "all methods": {"on_each_member's_sign": {"agree": 1, "disagree": 0, "too_close_to_tell": 1}, "on_each_pair's_order": {"agree": 1, "disagree": 0}}, "PBE0-D3(BJ) against ωB97M-V": {"on_each_member's_sign": {"agree": 2, "disagree": 0}, "on_each_pair's_order": {"agree": 1, "disagree": 0}, "mean_difference": -0.07, "mean_absolute_difference_as_percent_of_the_mean_size": 12.2, "mean_absolute_difference_in_changes_between_members_as_percent_of_their_mean_size": 0.0}, "r²SCAN-D4 against ωB97M-V": {"on_each_member's_sign": {"agree": 1, "disagree": 0, "too_close_to_tell": 1}, "on_each_pair's_order": {"agree": 1, "disagree": 0}, "mean_difference": -0.435, "mean_absolute_difference_as_percent_of_the_mean_size": 75.7, "mean_absolute_difference_in_changes_between_members_as_percent_of_their_mean_size": 44.0}}}, {"quantity": "standard potential against the hydrogen electrode, in V, with no outer waters", "methods_and_checks": ["Single points in def2-TZVPD and SMD water, with any CCSD(T) in a local approximation (DLPNO) and near its basis limit, on B3LYP-D4's structures and vibrations of the lowest forms that a learned potential proposed, at 25 °C. Each species' form was chosen by ωB97M-V, allowing for outer waters, and so needn't be its lowest without them, or in another method. Against 76 potentials that were measured, or follow from measured constants, ωB97M-V's values with no outer waters were 0.47 V off on average (83% of their mean size), with a mean error of +0.43. The other methods' average misses were: PBE0-D3(BJ) 0.36, r²SCAN-D4 0.27, LC-ωPBE-D3(BJ) 0.44, CCSD(T) 0.29 (on 12). Between like-charged cases that differ only in the ion or the ligand, the 104 changes were off by 29% of their measured mean size, and 99% of the 83 of 0.2 V or more had the right sign. Within one oxidation state, the 46 changes were off by 18% of their measured mean size, and 100% of the 35 of 0.2 V or more had the right sign. The check of ωB97M-V, whose marks were 0.3 V, 50% and 85%, was missed."], "members": [{"member": "chloride", "note": "[MoO₂Cl₂(H₂O)₂] + H⁺ + e⁻ ⇌ [MoOCl₂(OH)(H₂O)₂].", "ωB97M-V": 0.52, "PBE0-D3(BJ)": 0.4, "r²SCAN-D4": 0.07, "LC-ωPBE-D3(BJ)": 0.61}, {"member": "fluoride", "note": "[MoO₂F₂(H₂O)₂] + H⁺ + e⁻ ⇌ [MoOF₂(OH)(H₂O)₂]. Its record lists a doubt.", "ωB97M-V": 0.23, "PBE0-D3(BJ)": 0.09, "r²SCAN-D4": -0.28, "LC-ωPBE-D3(BJ)": 0.31}], "agreement": {"margin": 0.05, "all methods": {"on_each_member's_sign": {"agree": 1, "disagree": 1}, "on_each_pair's_order": {"agree": 1, "disagree": 0}}, "PBE0-D3(BJ) against ωB97M-V": {"on_each_member's_sign": {"agree": 2, "disagree": 0}, "on_each_pair's_order": {"agree": 1, "disagree": 0}, "mean_difference": -0.13, "mean_absolute_difference_as_percent_of_the_mean_size": 34.7, "mean_absolute_difference_in_changes_between_members_as_percent_of_their_mean_size": 6.9}, "r²SCAN-D4 against ωB97M-V": {"on_each_member's_sign": {"agree": 1, "disagree": 1}, "on_each_pair's_order": {"agree": 1, "disagree": 0}, "mean_difference": -0.48, "mean_absolute_difference_as_percent_of_the_mean_size": 128.0, "mean_absolute_difference_in_changes_between_members_as_percent_of_their_mean_size": 20.7}, "LC-ωPBE-D3(BJ) against ωB97M-V": {"on_each_member's_sign": {"agree": 2, "disagree": 0}, "on_each_pair's_order": {"agree": 1, "disagree": 0}, "mean_difference": 0.085, "mean_absolute_difference_as_percent_of_the_mean_size": 22.7, "mean_absolute_difference_in_changes_between_members_as_percent_of_their_mean_size": 3.4}}}]}